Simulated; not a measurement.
{"formula": "TlInNpBr6", "space_group": "P4_2nm", "property": "orbital make-up of the electronic states", "method": {"name": "r²SCAN+U (U = 1 eV on Np), with Löwdin's projections of the states", "program": "dft", "known_error": "We haven't tested it with a U on an f shell, and without a U another choice of orbitals often changes a share by 10 to 60% of itself, and typically moves a centre by 0.1 eV, or by 0.3 for an early metal's d and 0.7 for a metal's p."}, "notes": ["The DFT code projects the states on free atoms' orbitals, made orthogonal by Löwdin's method, and our own script averages over energy, so counts and shares are approximate.", "A shell's centre is the mean energy of the middle 80% of its filled states, over all its element's atoms, and its marks are the means around their 10% and 90% points. Its count includes its share of the bonds, so a formally empty shell has one too.", "Energies are from the valence-band top, and states are counted down to −12 eV, or −17 for Tl 6s, Tl 6p, In 5s, In 5p, Np 6d and Br 4p. A shell may have gaps between its marks, so its centre is a mean and needn't be a level. Weight in a distant band can pull a mark far out, and the centre too.", "The U lowers the filled states of the shell that it acts on and raises the empty ones, so these figures depend on its size.", "In reality the 5f states of Np are much changed by spin–orbit coupling and by correlation, which are left out, so their figures are only a rough guide.", "The shares of the highest filled and the lowest empty state are means over any states that are degenerate with them. Those within 0.3 eV can differ, since a flatter band nearby can outweigh that state.", "The rest of the states lies in shells that aren't named, such as most elements' outer s, or in no orbital, as between the atoms. Most metals' empty p shells aren't projected on, so their neighbours' counts and shares take in part of that weight.", "The d shell of Np is wide enough to take in part of the neighbours' states, so its weight in the filled states can be too high.", "These states are calculated without spin–orbit coupling, which would split Br 4p, In 5p and Tl 6p.", "The remaining notes are on the crystal's structure and ground state.", "The ground state's moments on neptunium are the spins alone, without the orbital moments that spin–orbit coupling brings. The real moments on neptunium, and their order, may be quite different, or they may vanish.", "r²SCAN+U can choose the wrong magnetic order, or give one to a crystal that really has none."], "caution": "The crystal's structure or ground state is in some doubt; see the notes after the results.", "values": {"filled_shells": {"Tl 6s": {"electrons_per_atom": 2.0, "centre_eV": -4.01, "lower_mark_eV": -5.0, "upper_mark_eV": -1.1}, "Tl 6p": {"electrons_per_atom": 0.7, "centre_eV": null, "lower_mark_eV": null, "upper_mark_eV": -1.7}, "In 5s": {"electrons_per_atom": 1.9, "centre_eV": -2.26, "lower_mark_eV": -4.3, "upper_mark_eV": -0.2}, "In 5p": {"electrons_per_atom": 0.8, "centre_eV": null, "lower_mark_eV": null, "upper_mark_eV": -1.8}, "Np 6d": {"electrons_per_atom": 2.2, "centre_eV": null, "lower_mark_eV": null, "upper_mark_eV": -2.0}, "Np 5f": {"electrons_per_atom": 3.8, "centre_eV": -1.89, "lower_mark_eV": -2.5, "upper_mark_eV": -1.1}, "Br 4p": {"electrons_per_atom": 5.3, "centre_eV": -2.23, "lower_mark_eV": -3.5, "upper_mark_eV": -1.2}}, "shares_within_0.3_eV_of_the_valence_band_top_percent": {"Br 4p": 46, "In 5s": 38, "Np 5f": 7, "Tl 6s": 3, "Np 6d": 3, "Tl 6p": 1, "the rest": 2}, "shares_within_0.3_eV_of_the_conduction_band_bottom_percent": {"Np 5f": 82, "Br 4p": 14, "In 5s": 1, "In 5p": 1, "Tl 6p": 1, "the rest": 1}, "shares_of_the_highest_filled_state_percent": {"Br 4p": 51, "In 5s": 33, "Tl 6s": 8, "Np 5f": 6, "the rest": 2}, "shares_of_the_lowest_empty_state_percent": {"Np 5f": 85, "Br 4p": 11, "In 5p": 1, "Tl 6p": 1, "the rest": 2}}, "structure": {"cell": {"a": 7.359, "c": 13.778}, "sites": [["Tl", "2a", 0, 0, 0], ["In", "2a", 0, 0, 0.3305], ["Np", "2a", 0, 0, 0.6642], ["Br", "4c", 0.182, 0.182, 0.5154], ["Br", "4c", 0.1867, 0.1867, 0.8089], ["Br", "4c", 0.2342, 0.2342, 0.1659]], "relaxed_in": "r²SCAN+U (U = 1 eV on Np)", "starting_structure": "a calculated one from the Alexandria database"}, "ground_state": {"method": "r²SCAN+U", "program": "dft", "energy_above_hull_meV_per_atom": 134, "magnetic_order": "antiferromagnetic"}, "notes_on_the_results": {"notes": ["Part of Tl 6p lies far down, among the s bands, which pull its lower mark down to −14.4 eV, and can pull its centre too, which comes out at −4.44 eV, so neither is given as a value.", "Part of In 5p lies far down, among the s bands, which pull its lower mark down to −14.4 eV, and can pull its centre too, which comes out at −4.42 eV, so neither is given as a value.", "Part of Np 6d lies far down, among the s bands, which pull its lower mark down to −14.5 eV, and can pull its centre too, which comes out at −4.44 eV, so neither is given as a value.", "The remaining notes are on the crystal's structure and ground state.", "The spins lie 7.4 Å or more apart and hardly couple, so they would be paramagnetic at all but the lowest temperatures.", "The electrons with a U may settle in several states, and this is the lowest that a search found in this cell."]}, "run_times": {"this_property": ["r²SCAN+U single point with density of states (36 atoms, 3×3×3 k-mesh, 6×6×6 k-mesh for the density of states, spin-polarised): 10 min on 16 vCPUs (Intel Xeon)."]}}